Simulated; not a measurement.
{"formula": "RbScO2", "space_group": "P6_3/mmc", "property": "spin–orbit splittings at the band edges", "method": {"name": "r²SCAN with spin–orbit coupling", "program": "dft", "known_error": "In our tests on 11 semiconductors with no atom heavier than tellurium, r²SCAN's split-off energies were typically 5% under the measured ones (in Carrier and Wei, arXiv:cond-mat/0403409), while its gaps are usually too narrow, and its spin splittings have had only one test against measurement (Sakano et al., arXiv:1205.3005)."}, "notes": ["The bands, and so the gap, were made self-consistent with spin–orbit coupling, with no atom moved.", "The crystal has an inversion, which with time reversal keeps every level twofold, so no band's spins are split.", "The remaining notes are on the crystal's structure and ground state.", "The gap in r²SCAN is typically 20 to 30% too narrow, by our tests."], "values": {"r²SCAN_gap_without_the_coupling_eV": 4.01, "r²SCAN_gap_with_the_coupling_eV": 4.0, "valence_top_at": "Γ", "conduction_bottom_at": "M", "valence_spin_splitting_meV": 0, "valence_spin_splitting_coefficient_α_eV_Å": 0, "conduction_spin_splitting_meV": 0, "conduction_spin_splitting_coefficient_α_eV_Å": 0}, "structure": {"cell": {"a": 3.249, "c": 12.786}, "sites": [["Rb", "2c", "1/3", "2/3", 0.25], ["Sc", "2a", 0, 0, 0], ["O", "4f", "1/3", "2/3", 0.584]], "relaxed_in": "r²SCAN", "starting_structure": "a measured one from the Crystallography Open Database"}, "ground_state": {"method": "r²SCAN", "program": "dft", "energy_above_hull_meV_per_atom": 0, "magnetic_order": "none"}, "notes_on_the_results": {"notes": ["Without the coupling, neither edge is a threefold level that lies clear of the other bands, so no split-off energy is given."]}, "run_times": {"this_property": ["r²SCAN+SOC single point with band energies (8 atoms, 98 k-points, with a search for the band edges over many further k-points): 9 s on 16 vCPUs (AMD EPYC)."]}}